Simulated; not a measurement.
{"formula": "NaCa2RhO4", "space_group": "Cmmm", "property": "orbital make-up of the electronic states", "method": {"name": "r²SCAN, with Löwdin's projections of the states", "program": "our DFT code", "known_error": "In our tests on 61 crystals, our DFT code and VASP agreed within 0.05 eV on a centre and 1 point on a share nine times in ten, but another choice of orbitals often changes a share by 10 to 60% of itself, and typically moves a centre by 0.1 eV, or by 0.3 for an early metal's d and 0.7 for a metal's p."}, "notes": ["Our DFT code projects the states on free atoms' orbitals, made orthogonal by Löwdin's method, and our own script averages over energy, so counts and shares are approximate.", "A shell's centre is the mean energy of the middle 80% of its filled states, over all its element's atoms, and its marks are the means around their 10% and 90% points. Its count includes its share of the bonds, so a formally empty shell has one too.", "What a shell has below the lowest energy that is counted, as in the 2s bands of N, O and F, is left out, so its count can be short.", "Energies are from the valence-band top, and states are counted down to −12 eV. A shell may have gaps between its marks, so its centre is a mean and needn't be a level. Weight in a distant band can pull a mark far out, and the centre too.", "The shares of the highest filled and the lowest empty state are means over any states that are degenerate with them. Those within 0.3 eV can differ, since a flatter band nearby can outweigh that state.", "The rest of the states lies in shells that aren't named, such as most elements' outer s, or in no orbital, as between the atoms. Most metals' empty p shells aren't projected on, so their neighbours' counts and shares take in part of that weight.", "The empty d shell of Ca is projected on for the shares, and not for the counts.", "The d shell of Ca is wide enough to take in part of the neighbours' states, so its weight in the filled states can be too high.", "The remaining notes are on the crystal's structure and ground state.", "In our tests on compounds of Rh, Ir, Pd, Pt or Au with oxygen or a halogen, the gap in r²SCAN was typically 30 to 50% narrower than HSE06's, which may itself be too wide."], "values": {"filled_shells": {"Rh 4d": {"electrons_per_atom": 7.4, "centre_eV": -2.4, "lower_mark_eV": -5.2, "upper_mark_eV": -0.4}, "O 2p": {"electrons_per_atom": 5.2, "centre_eV": -3.39, "lower_mark_eV": -5.1, "upper_mark_eV": -1.6}}, "shares_within_0.3_eV_of_the_valence_band_top_percent": {"Rh 4d": 57, "O 2p": 40, "Ca 3d": 1, "the rest": 2}, "shares_within_0.3_eV_of_the_conduction_band_bottom_percent": {"Rh 4d": 59, "O 2p": 23, "Ca 3d": 3, "the rest": 16}, "shares_of_the_highest_filled_state_percent": {"Rh 4d": 54, "O 2p": 45, "the rest": 1}, "shares_of_the_lowest_empty_state_percent": {"Rh 4d": 57, "O 2p": 17, "the rest": 27}}, "structure": {"cell": {"a": 6.585, "b": 9.147, "c": 3.251}, "sites": [["Na", "2a", 0, 0, 0], ["Ca", "4f", 0.25, 0.25, 0.5], ["Rh", "2b", 0.5, 0, 0], ["O", "4h", 0.2912, 0, 0.5], ["O", "4i", 0, 0.2642, 0]], "relaxed_in": "r²SCAN", "starting_structure": "a calculated one, made by putting other elements into a structure from the Materials Project or the Crystallography Open Database and relaxing it with the learned potential PET-OMat"}, "ground_state": {"method": "r²SCAN", "program": "our DFT code", "energy_above_hull_meV_per_atom": 28, "magnetic_order": "none"}, "run_times": {"this_property": ["Our DFT code, r²SCAN single point with density of states, 2 runs (8 atoms, 200 k-points, 2,057-point k-mesh for the density of states): 10 to 14 s each on 16 vCPUs (Intel Xeon).", "Of these, the runs added for the analysis of the shells (methods run: r²SCAN) used 2.7 vCPU-minutes.", "Of these, the runs added for the analysis of the band edges (methods run: r²SCAN) used 3.7 vCPU-minutes.", "A calculation may also rest on runs that weren't added for it."]}}